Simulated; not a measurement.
{"formula": "LiNpBr5", "space_group": "C2/c", "property": "relaxed structure and formation energy", "method": {"name": "r²SCAN+rVV10", "program": "dft", "known_error": "On compounds of Pa to Cm in our tests, with or without rVV10, it missed over 50 measured formation enthalpies by 0.07 to 0.08 eV per atom and 147 volumes by 2.2% on average."}, "notes": ["A learned potential took the relaxation's first steps, and DFT finished it. No distortion of lower symmetry was looked for, except any that an order of spins or orbitals brings, so the crystal may be unstable against one.", "The values with spin–orbit coupling rest on a further run, with no atom moved and the spins started along c. All the others leave it out. With Pa to Cm we haven't tested the coupling's effect on the formation energy against measurement, and it can differ much between functionals and between programs.", "The hull is built from a list of measured and predicted phases of these elements, in the same method. Most of those were relaxed by a learned potential and then loosely by DFT, which in a few left the potential's cell as it was.", "In our tests the cohesive energies of Th to Cm missed by up to 1 eV per atom.", "A label such as Br1 counts that element's sites, in the structure's order.", "The formation energy is relative to bcc Li, α-Np and solid Br₂.", "Our list of phases has no other structure of this formula, so none was compared.", "A partly filled 5f shell has several states in r²SCAN, and a calculation can end in one that is up to 0.1 eV per atom above the lowest, with another gap and another ranking of the magnetic orders.", "The moments on neptunium are the spins alone, without the orbital moment, which opposes the spin and is usually as large or larger. The real moments on neptunium, and their order, may be quite different, or they may vanish.", "Neptunium has no stable isotope, so this crystal is radioactive.", "With spin–orbit coupling a gap in r²SCAN+rVV10 is usually too narrow, so it needn't be nearer the real one than the gap without.", "r²SCAN+rVV10 can choose the wrong magnetic order, or give one to a crystal that really has none."], "caution": "Some of these results are doubtful; see the notes after them.", "structure": {"cell": {"a": 10.581, "b": 9.415, "c": 10.666, "beta": 117.43}, "sites": [["Li", "4e", 0, 0.1341, 0.25], ["Np", "4c", 0.25, 0.25, 0], ["Br", "4e", 0, 0.6783, 0.25], ["Br", "8f", 0.1114, 0.3161, 0.1531], ["Br", "8f", 0.1756, 0.0299, 0.4828]], "relaxed_in": "r²SCAN+rVV10", "before_relaxation": {"source": "a calculated one from the Alexandria database", "space_group": "C2/c", "cell": {"a": 10.843, "b": 10.496, "c": 10.647, "beta": 118.65}, "sites": [["Li", "4e", 0, 0.1273, 0.25], ["Np", "4c", 0.25, 0.25, 0], ["Br", "4e", 0, 0.6724, 0.25], ["Br", "8f", 0.1193, 0.2923, 0.1618], ["Br", "8f", 0.1722, 0.0016, 0.4689]]}}, "values": {"formation_energy_eV_per_atom": -1.602, "energy_above_hull_meV_per_atom": 60, "cohesive_energy_eV_per_atom": 3.59, "band_gap_eV": 1.5, "gap_is_direct": false, "least_direct_gap_eV": 1.54, "density_g_per_cm3": 4.53, "volume_Å3_per_atom": 33.68, "magnetic_order": "antiferromagnetic", "kind_of_order_is_decided_in_this_method": false, "net_moment_μB_per_formula_unit": 0.0, "formation_energy_with_spin_orbit_eV_per_atom": -1.596, "band_gap_with_spin_orbit_eV": 1.37, "dimensions_of_bonding": 3, "is_polar": false, "nearest_neighbours_Å": {"Li–Br": 2.52, "Np–Br": 2.72}, "neighbours": {"Li": "4 Br (2 at 2.52 and 2 at 2.55 Å) [LiBr₄, with angles of 96, 98, 113 and 134°]", "Np": "6 Br (2 at 2.72, 2 at 2.73 and 2 at 2.84 Å) [NpBr₆ octahedron]", "Br1": "2 Np at 2.84 Å (153° apart)", "Br2": "1 Li at 2.55 Å and 1 Np at 2.72 Å", "Br3": "1 Li at 2.52 Å and 1 Np at 2.73 Å"}, "lowest_mixture_of_other_formulas": [{"formula": "Li2NpBr6", "space_group": "P-31c", "share_of_atoms": 0.643, "formation_energy_eV_per_atom": -1.696, "structure_is_by_analogy": true}, {"formula": "NpBr4", "space_group": "I4_1/a", "share_of_atoms": 0.357, "formation_energy_eV_per_atom": -1.599, "structure_is_by_analogy": true}], "energy_above_that_mixture_meV_per_atom": 60}, "notes_on_the_results": {"notes": ["The lowest orders that were compared lie within 1 meV per magnetic atom of each other, so in this method the crystal would order only below about 10 K, if at all, unless other pairs of spins couple more strongly.", "Through its 4 Br, Li shares corners with 4 Np. Through its 6 Br, Np shares corners with 4 Li and 2 Np (Np–Br–Np 153°).", "The magnetic order is undecided, since the lowest states are too close to rank with confidence.", "The gap depends on the order: in r²SCAN+rVV10 and on the same k-points, another state, with a net moment of 3.0 μB per formula unit, has a gap that is 0.23 eV narrower.", "The band gap is indirect, from the zone-boundary point k = (0, 1, 0) to the zone-boundary point k = (1, 0, −0.5). The least direct gap lies at a point near k = (0.91, 0.08, −0.27). r²SCAN puts the filled 5f levels of neptunium too high and the empty ones too low, so the real gap may be much wider than r²SCAN's, as it was by 1.5 to 2 eV in our tests of three dioxides. Here k is in the reciprocal axes of the conventional cell."]}, "run_times": {"relaxation_and_ground_state": ["The learned potential PET-OMat, first guess at the structure, which DFT may not use (14 atoms): 8 s on 4 vCPUs (Intel Xeon).", "r²SCAN+rVV10 single point, 16 runs (spin-polarised): from 19 s (14 atoms, 18 k-points, light settings) to 6.8 min (28 atoms, 24 k-points, light settings) on 16 vCPUs, summing to 30 min.", "r²SCAN+rVV10 single point, 4 runs (14 atoms, light settings): from 2.6 min (16 k-points, spin-polarised) to 5.7 min (18 k-points) on 4 vCPUs (Intel Xeon), summing to 14 min.", "r²SCAN+rVV10 relaxation, 2 runs (14 atoms, spin-polarised): 2.2 min (30 k-points, 2 steps) and 8.5 min (3×3×3 k-mesh, 15 steps) on 16 vCPUs (Intel Xeon).", "r²SCAN+rVV10 single point with band energies, 5 runs (14 atoms, spin-polarised): from 71 s (18 k-points, bands at 13 k-points) to 3.7 min (98 k-points, bands at 70 k-points) on 16 vCPUs (Intel Xeon), summing to 13 min.", "r²SCAN+rVV10+SOC single point with band energies, 2 runs (14 atoms, 18 k-points): 93 s (bands at 13 k-points) and 18 min (with a search for the band edges over many further k-points) on 16 vCPUs.", "Together these used 20 vCPU-hours."]}}